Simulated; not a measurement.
{"fragment": "CH3O", "formula": "CH3O", "covered_by": "CO*, 10 in the cell, or 9.0 a nm²", "face": "Mo(321)", "about": "Part of a network of reactions for the thermal atomic layer deposition of Mo on itself. The slab was cut from the crystal at rev-vdW-DF2's lattice (a = 3.149 Å), and is 8.2 Å thick, with its lowest 45% of atoms held. It has narrow (110) terraces, between close-packed steps. In rev-vdW-DF2's tests of this slab with Cl, CO and an adatom, a finer k-mesh than the energies' moved an energy of adsorption by up to 0.02 eV (0.9%), a wider cell (where the site was the same) by 0.010 eV (0.5%), and more held layers by 0.007 eV (0.4%), where the percentages are of those energies' mean size.", "method": "Plane-wave PAW DFT in our DFT code. rev-vdW-DF2 made the structures and vibrations, from starts that learned potentials proposed, and r²SCAN+rVV10, optB88-vdW and RPBE are single points on those structures. optB88-vdW is close kin to rev-vdW-DF2, so their agreement shows little. RPBE has no dispersion, so it binds large fragments too weakly, to the slab and to each other. A star marks what is adsorbed. Energies are electronic, with no zero-point energy unless they say so. PET-MAD ran with D3 dispersion. The slab is Mo66, with its lowest 30 atoms held, in a cell of 1.11 nm² by 25 Å, with a dipole correction. Its k-mesh is 2×2 shifted for structures and 3×3 for energies, which are extrapolated from a Gaussian smearing of 0.2 eV. Each energy had a search for lower electronic states. rev-vdW-DF2's also tested for a magnet, and the other methods have spin only where it found one. In a bond or a structure the slab's atoms are marked (s) and the layer's (l), and z is from the slab's highest atom under the layer alone. Atoms count as bonded within 1.22 times the sum of their covalent radii plus 0.1 Å, and hollows of different stacking aren't told apart. Wavenumbers are with the slab held still, so by the reduced mass the stretch of a bond to one of its atoms is too low, by up to about half where that atom is much the lighter. The layer is held still too, so the stretch of a heavy atom's bond to one of its light atoms can be several times too low. The layer's copies are spectators, and whatever the equation names is added to them. Every structure has that same count, which stay whole on the slab but are arranged anew, and its energy is taken against the layer alone, as its own search arranged it, which needn't be the lowest way. What is added can squeeze the spectators into the rest of a small cell, which can cost more than on a wide face at this coverage. Only a metal atom that is added, bare or in a complex, may bond to spectators, and not if one of its ligands is their like. Any other bond to one counts as another species, and so as another step. Whether such a layer would form, or last at a process's temperature, isn't tested here.", "the_layer_alone_in_rev-vdW-DF2": {"copies_by_their_bonds": {"C to 4 Mo; O to 1 Mo": 3, "C to 3 Mo; O to 2 Mo": 2, "C to 1 Mo": 2, "C to 2 Mo; O to 1 Mo": 1, "C to 3 Mo": 1, "C to 3 Mo; O to 1 Mo": 1}}, "known_errors": ["Against 9 binding energies of H, O and small molecules on Ru, Rh and Ir, derived from measurements, the mean absolute error was 0.33 eV (29% of the mean size) in rev-vdW-DF2, 0.49 (43%) in r²SCAN+rVV10, 0.33 (29%) in optB88-vdW and 0.29 (25%) in RPBE. In rev-vdW-DF2, all of them were too strong. RPBE's error is mostly that of NH₃ and two alkanes, which it binds too weakly or not at all. In rev-vdW-DF2, 7 differences between them of over 0.2 eV (0.61 on average) were 25% off, and 100% had the right sign. So rev-vdW-DF2 missed our pass mark (0.2 eV and 25%, with differences under 50% off and 85% right in sign). Trends between faces are barely tested. No measured case had a halogen, a precursor or a large ligand, or was on Mo or a compound.", "That check is of clean faces. Among spectators only two values were checked, water's binding among O on Ru and CO's barrier to burning among O on Rh (with 0.44 of a layer, against the measured 0.5), and the mean absolute error was 0.18 eV (20% of the mean size) in rev-vdW-DF2, 0.33 (37%) in r²SCAN+rVV10, 0.18 (21%) in optB88-vdW and 0.27 (30%) in RPBE. These are too few for a pass.", "A lower arrangement may exist. A fragment that is no step's reactant has seldom had such a start.", "Of 161 random states and tops on covered faces, a search twice as long from another seed found one lower by over 0.1 eV for 29 (18%), by 1.12 eV at most, and only a higher one for 25. It found one for 1 of the 2 that had none.", "In 14 random cases with no spin in the narrower cells, VASP's r²SCAN+rVV10 gave the saddles' heights over their two ends within 0.008 eV of this program's on average (1.0% of their mean size), and 0.04 eV at worst."], "search": "The learned potential PET-MAD relaxed 68 starts, and then 32 changes to the lowest. Some were set aside, as it bonded to a spectator (6 starts); it broke up (1 start). Another learned potential relaxed the lowest again. DFT relaxed 5 of the proposed structures.", "reaction": "CH4(g) + H2O(g) → CH3O* + 1.5 H2(g)", "its_energy_eV": {"covered": {"rev-vdW-DF2": -0.39, "r²SCAN+rVV10": -0.41, "optB88-vdW": -0.46, "RPBE": 0.74, "range": "1.20 eV, 240% of their mean size (0.07 eV without RPBE)", "signs": "differ, but only by RPBE's"}, "clean": {"rev-vdW-DF2": -0.82, "r²SCAN+rVV10": -0.89, "optB88-vdW": -0.92, "RPBE": -0.17}}, "rise_from_the_clean_face_eV": {"rev-vdW-DF2": 0.44, "r²SCAN+rVV10": 0.48, "optB88-vdW": 0.46, "RPBE": 0.91, "range": "0.47 eV, 82% of their mean size (0.04 eV without RPBE)", "signs": "agree"}, "in_rev-vdW-DF2": {"bonded": "O to 3 Mo", "bonded_on_the_clean_face": "O to 2 Mo", "bonds_to_the_slab_Å": {"O5–Mo(s)": [2.09, 2.22, 2.28]}, "own_bonds_Å": {"C1–H2": 1.1, "C1–H3": 1.1, "C1–H4": 1.1, "C1–O5": 1.45}, "bader_charge_e": -0.52, "bader_charges_e": {"C1": 0.43, "H2": 0.06, "H3": 0.06, "H4": 0.05, "O5": -1.11}, "work_function_eV": {"the_layer_alone": 5.98, "with_it": 5.51}, "wavenumbers_cm-1": "127 135 203 273 330 405 940 1129 1132 1412 1424 1432 2952 3040 3049", "to_the_nearest_spectators_Å": ["H2–C(l) 2.78", "O5–C(l) 2.87", "C1–O(l) 3.06"], "structure_Å": "C1 0.00 0.00 2.32; H2 -1.06 0.20 2.49; H3 0.23 -1.03 2.62; H4 0.63 0.72 2.86; O5 0.27 0.13 0.90; Mo(s) -0.60 -0.75 -1.01; Mo(s) 2.26 -0.06 -0.07; Mo(s) 0.29 1.82 -0.35; C(l) -2.50 1.91 0.83; C(l) 2.04 -2.12 0.72; O(l) -1.91 -2.19 1.34"}, "run_times": ["a search for a fragment's layers with the learned potential PET-MAD (110 atoms): 4,876 s on 16 vCPUs (AMD EPYC).", "anneals by molecular dynamics, and relaxations with a learned potential, and not DFT (86 atoms): 76 s on one shared H100.", "relaxations with a learned potential, and not DFT, 2 runs (86 to 91 atoms): 1 s each on one shared H100.", "rev-vdW-DF2 relaxation of a slab in our DFT code, 10 runs (86 to 91 atoms): 133 to 665 s each on 16 vCPUs (AMD EPYC, Intel Xeon).", "rev-vdW-DF2 single point on a slab in our DFT code, with a search for lower electronic states, 3 runs (86 to 91 atoms): 34 to 758 s each on 16 vCPUs (AMD EPYC, Intel Xeon).", "a search for a fragment's poses with the learned potential PET-MAD (71 atoms): 129 s on 16 vCPUs (Intel Xeon).", "a search for a fragment's poses among spectators with the learned potential PET-MAD (91 atoms): 519 s on 16 vCPUs (AMD EPYC).", "r²SCAN+rVV10 single point on a slab in our DFT code, with a search for lower electronic states, 2 runs (86 to 91 atoms): 206 to 227 s each on 16 vCPUs (AMD EPYC, Intel Xeon).", "optB88-vdW single point on a slab in our DFT code, with a search for lower electronic states, 2 runs (86 to 91 atoms): 91 to 184 s each on 16 vCPUs (AMD EPYC, Intel Xeon).", "RPBE single point on a slab in our DFT code, with a search for lower electronic states, 2 runs (86 to 91 atoms): 72 to 124 s each on 16 vCPUs (AMD EPYC, Intel Xeon).", "rev-vdW-DF2 force constants of an adsorbate by finite differences in our DFT code (91 atoms): 791 s on 16 vCPUs (Intel Xeon)."]}